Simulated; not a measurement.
{"formula": "Hf3InP", "space_group": "Cmcm", "property": "plasma frequency and Fermi velocity", "method": {"name": "r²SCAN", "program": "The DFT code and BoltzTraP2 26.3.1", "known_error": "In our tests on 28 metals, its plasma frequencies missed the measured ones by 13% in the median and were mostly too high, most of all in the magnets Fe and FeSn, at 1.7 and 2.6 times the measured."}, "notes": ["BoltzTraP2 interpolated the bands from 484 irreducible k-points. The sums over the Fermi surface are at 300 K, without spin–orbit coupling. The plasma frequency is Drude's, unscreened. All electrons are taken to have one mean free path λ, which isn't calculated. Correlations that make electrons heavier are left out."], "values": {"plasma_frequency_eV": 3.42, "rms_fermi_velocity_1e5_m_per_s": 3.85, "resistivity_times_mean_free_path_1e-16_ohm_m2": 17.1, "lowest_plasma_frequency_eV": 2.66, "highest_plasma_frequency_eV": 4.57, "resistivity_times_mean_free_path_along_best_axis_1e-16_ohm_m2": 10.2, "resistivity_times_mean_free_path_along_worst_axis_1e-16_ohm_m2": 27.3}, "structure": {"cell": {"a": 3.605, "b": 11.806, "c": 9.734}, "sites": [["Hf", "4c", 0, 0.0402, 0.25], ["Hf", "8f", 0, 0.359, 0.0511], ["In", "4c", 0, 0.7419, 0.25], ["P", "4a", 0, 0, 0]], "relaxed_in": "r²SCAN", "starting_structure": "a calculated one from the Open Quantum Materials Database"}, "ground_state": {"method": "r²SCAN", "program": "dft", "energy_above_hull_meV_per_atom": 90, "magnetic_order": "none"}, "notes_on_the_results": {"notes": ["The plasma frequency is 4.57 eV along a, 2.67 along b and 2.66 along c, with a root mean square of 3.42. On their own k-mesh, these sums have 0.63 states per eV and atom at the Fermi level.", "The resistivity times λ is 10.2 × 10⁻¹⁶ Ω m² along a, 24.5 along b and 27.3 along c, with a harmonic mean of 17.1."]}, "run_times": {"this_property": ["r²SCAN single point with band energies, 5 runs (10 atoms, 288 k-points): from 20 s (bands at 88 k-points) to 43 s (bands at 320 k-points) on 16 vCPUs (Intel Xeon), summing to 2.6 min.", "BoltzTraP2, band interpolation and Boltzmann transport, 3 runs (10 atoms, 7 bands): from 2 s (88 irreducible k-points) to 3 s (484 irreducible k-points) on 4 vCPUs (AMD EPYC), summing to 7 s.", "Together these used 42 vCPU-minutes."]}}